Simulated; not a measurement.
{"film": "W", "face": "W(110)", "precursor": "WCl5", "co_reactants": ["SiH(CH3)3"], "about": "A calculated cycle of thermal atomic layer deposition (ALD), in growth on one face of the film itself, so it says nothing of nucleation on another material. Its values are calculated, and use a measurement only where they say so. The precursor and the process may never have been tried, and volatility wasn't calculated. * marks an adsorbed species, (g) a gas and (s) a solid. Formulas show which atoms are joined, and no multiple bonds.", "caveat": "In rev-vdW-DF2's tests of this slab with Cl, CO and an adatom, a finer k-mesh than the energies' moved an energy of adsorption by up to 0.04 eV (2.1%), a wider cell (where the site was the same) by 0.010 eV (0.5%), and more held layers by 0.02 eV (0.8%), where the percentages are of those energies' mean size.", "series": ["Thermal ALD on W(110) with SiH(CH3)3, in which the metal's precursor changes", "Thermal ALD on W(110) from WCl5, in which the co-reactant changes", "Thermal ALD from WCl5 and SiH(CH3)3, in which the film or its face changes"], "conditions": "WCl5 at 10 Pa for 2 s, then SiH(CH3)3 at 100 Pa for 10 s, each followed by 5 s in vacuum.", "method": {"slab": "The slab was cut from the crystal at rev-vdW-DF2's lattice (a = 3.172 Å), and is 6.7 Å thick, with its lowest 50% of atoms held.", "dft": "Plane-wave PAW DFT in our DFT code. Each adsorbed fragment and each step was calculated alone on a slab about 11 to 14 Å wide. Learned potentials proposed poses and paths, and rev-vdW-DF2 gave the structures and the adsorbates' harmonic vibrations. r²SCAN+rVV10, optB88-vdW and RPBE are single points on those. optB88-vdW is close kin to rev-vdW-DF2, so their agreement shows little. RPBE has no dispersion, and can leave a molecule unbound on those structures, which acts as a false barrier to its landing, so its kinetics means little for bulky precursors.", "network": "The steps were listed by rule: the loss of each ligand, the scissions of small fragments, chosen transfers of H and of ligands, and the ways to volatile products. A step outside that list may be faster. A metal complex or silane that any of our cycles doses is taken only in the pose in which it lands, even where a step makes it on the face. Some have a form that is lower by 0.2 to about 2 eV, so such a step can be far too slow. No step here joins C* to C2*, which can matter. ", "rates": "Harmonic transition-state theory, on the adsorbates' own modes less a saddle's lowest, with those under 50 cm⁻¹ raised to that, and ideal gases with their full entropy. There's no tunnelling, and equivalent paths count once. Diffusion and a molecule's landing in its adsorbed state are assumed to have no barrier. An atom joins or leaves a solid, with no barrier, as a bare adatom. On a flat face a lone one usually lies well above the solid, so the last ligand may leave more easily at a real step or island. A metal atom can also do so with one of the face's O, as at a kink, and in a further run with one halogen. Either can give etching, which may or may not be real. Where DFT's layers of a compound film's own elements, or of Al or Zn, gather into islands, atoms also pass straight between those and the solids, which can speed etching as well as growth, though a step's values are a lone adatom's. Other atoms first have to leave theirs.", "simulation": "Our own mean-field rate equations, with 15 sites a nm² and nothing fitted to measurements, ran from the clean face for up to 100 cycles. Residues can go on building up for thousands, so even a growth that isn't marked as still changing may later fall, or stop. By-products never return, one with a metal, Si or B but no C or H leaves no faster than its vapour pressure in that functional allows (where it isn't also a reactant, and the calculated solids and 100 Pa of O2 can make it up; RPBE's is often many powers of ten above the others', and can give false etching), and the face keeps its structure. In a cycle, residues stay on top and block the face, and a solid that their chemical potentials favour is only noted. The precursor was also run by itself, on the steps that all its cycles on this face share, and once more with its metal's carbides, nitrides, oxides and phosphides free to grow and one atomic layer of the film within reach. Any carbon of its own can also become graphite, with no barrier, in a third such run, and in no other. In those three its own O, and its N except on a nitride, are crowded as its other fragments are. No other solid has a surface of its own, so the model can miss the growth of an oxide that ends a real window. The cycles ended sooner only where they repeated exactly, or were very slow to integrate. Any others are marked as still changing if their deposit varied by over 5% plus 0.005 atoms a nm² in the last 30, unless they swing. A swing's mean can depend on the time steps. Si or B that nothing takes up stays adsorbed, so its dose limits itself by assumption. Bare foreign adatoms that are under 1e-20 a site name no solid, unless the face also holds islands of them, or bare carbon chains.", "crowding": "A fragment's binding weakens as in DFT's layers of it, or of one with the same two or more atoms other than H, and steeply beyond the densest, which a small cell can make too sharp for a large ligand. Any other, and NH3, is raised by the layer's spreading pressure times its van der Waals footprint, and if it's volatile by at most its binding. Any attraction in DFT's layers is left out, unless single atoms gather into islands. A gas with a calculated vapour pressure counts as volatile above 1e-4 Pa, a sharp switch that can itself start or stop the growth. Only this cycle's own layers lend their curves, so another cycle on this face may crowd the same fragment differently. A molecule that may lie on top of the layer takes almost no room, so one that evaporates slowly can pile up past a layer. A metal complex's saddle is raised as its reactants are, and any other by the mean of its two sides. There are no hydrogen bonds between unlike species, so NH3 and H2O are hindered too much. In 5678 of our rev-vdW-DF2 calculations of a fragment or a saddle in a layer of another, made after this rule was chosen, the mean rise was 0.52 eV, and 0.80 eV by this rule, whose mean error was 0.50 eV (77% of the rises' mean size). 40% of those layers were of O, CO, Cl or F, and 75% on pure metals. A full layer can jam, since a step's products need their whole size in it, which can give a false lack of growth. Growth can be very sensitive to those sizes: making one residue 7% smaller cut one cycle's a hundredfold, and giving fragments that differ only in H their own sizes, in place of one, moved some onsets by over 200 K, in several functionals alike. The model also assumes that H crowds only H, that bare metal atoms crowd only each other, that a co-reactant's own O, N, halogen, Si, B, Al or Zn species crowd only each other (but for O beside a halide or oxide precursor), and that all the rest crowd each other. In DFT's layers those groups do crowd each other. The assumption stands in for a real layer's defects and for reactions on top of it, so the groups' amounts can add up to more than a real face holds. One further run has a single group."}, "checks_against_measurements": ["This model missed our pass mark against published processes (70% of each outcome right, and temperatures within 50 K, better than guessing their median and 75% in order). So did an earlier version, whose cases guided its changes. It ran at its own doses, on flat faces, and is fitted to no case, but wasn't built blind to any. Growth counted, self-limited or not, at any temperature that the paper tried, unless one foreign solid stayed favoured. The figures are rev-vdW-DF2's. Its new cases are too few for a pass. Of 6 processes that grew the metal, it grew it in 3, but all of those are just old cases with one more dose. In 6 that grew an oxide or a nitride, it grew no metal, but nothing else either. For 7 precursors, its temperatures of decomposition were a mean 219 K from the published ones (42% of the absolute temperature; +162 K with its sign), or 120 K (23%; +40 K) if their carbon can become graphite, against 85 K for guessing their median. Many of the published ones are only upper bounds, and one is disputed. On the old cases, which are no test of the changes, it grew the metal in 19 of the 24 that did (RPBE in 4, and rev-vdW-DF2 in 2 if every adsorbate crowds every other), and wrongly in 3 of the 11 that didn't. It was off by 78 K (16%; +58 K) in 18 lowest reported temperatures of growth, against 47 K for guessing, and by 267 K (50%; +255 K) in 8 of decomposition, or 126 K (24%; +37 K) with graphite, against 86 K. Temperatures outside 50 to 650 °C count as those ends, and without graphite 9 of the 15 precursors didn't decompose below 650 °C. Most of the processes that grew the metal burn the ligands of Ru, Rh or Ir, and none confirms the model's growth from a chloride, or of a silicide or an aluminide.", "The model also missed our pass mark on published processes for Co, Cu, Ni, Pt, W and four nitrides, with no silicide or aluminide among them. They were listed beforehand, but the model was then changed after runs on closely related cycles, and a few weren't calculated. In rev-vdW-DF2 it grew the metal in 13 of 15 that did (7 if every adsorbate crowds every other, and 4 in RPBE), though two of those were only a Cu precursor's own decomposition. The count stayed at 13 until more of nitrogen's steps were added, which made it 14, but that came after these results had been seen, so the gain is no test. It grew the metal in just 2 of 12 more that had been set aside as poorer tests. It grew a conducting nitride in 2 of 10 that did, and only from 450 °C. Of 28 that gave an oxide, another nitride or nothing, it wrongly grew the conductor in 11 (4 with that crowding), and nothing in 14. With O₂ or O₃ as the only co-reactant, all 12 processes of Co, Cu, Ni and W really gave oxides, but it gave the metal in 7. It was off by a mean 122 K (23% of the absolute temperature; +89 K with its sign) in 11 lowest reported temperatures of growth, most of all on the nitrides, against 79 K for guessing their median. In 11 temperatures of decomposition, many only bounds and none on Cu or Ni, it was off by 264 K (51%; +264 K), or 135 K (26%; +84 K) with graphite, against 66 K. Those figures count as 650 °C the 2 that didn't grow below that, and the 7 that didn't decompose (1 with graphite).", "Against the tabulated enthalpies of 26 whole reactions of 12 precursors (halides, carbonyls and RuO₄), for each molecule of precursor, the mean absolute error was 1.57 eV (47% of the mean size) in rev-vdW-DF2, 1.59 (47%) in r²SCAN+rVV10, 1.94 (57%) in optB88-vdW and 1.76 (52%) in RPBE. Every one was too far uphill in every method, so the methods' spread doesn't show this error. VASP repeated three of them in all but RPBE, and was a further 0.05 to 0.36 eV uphill (2% to 13% of the error). In rev-vdW-DF2, 93 differences between them of over 0.3 eV (5.1 on average) were 15% off, and 95% had the right sign. So rev-vdW-DF2 missed our pass mark (0.5 eV and 15%). For 3 that burn two precursors' ligands, the mean absolute error was 5.53 eV (8.9% of the mean size) in rev-vdW-DF2, 4.46 (7.1%) in r²SCAN+rVV10, 5.67 (9.1%) in optB88-vdW and 4.88 (7.8%) in RPBE. So rev-vdW-DF2 missed our pass mark (the same).", "Against 15 barriers of small molecules on Ru, Rh, Ir and NiAl, derived from measurements (three are those of functionals that match molecular beams, one of them RPBE), the mean absolute error was 0.41 eV (46% of the mean size) in rev-vdW-DF2, 0.50 (55%) in r²SCAN+rVV10, 0.35 (39%) in optB88-vdW and 0.16 (18%) in RPBE. On average rev-vdW-DF2 put the 7 from the gas 0.56 eV (77%) too low, the 5 splittings on the surface 0.29 eV (31%) too low and the 3 recombinations 0.28 eV (22%) too high. In rev-vdW-DF2, 29 differences between them of over 0.2 eV (0.87 on average) were 58% off, and 86% had the right sign. So rev-vdW-DF2 missed our pass mark (0.2 eV and 25%, with differences under 50% off and 85% right in sign). RPBE met it. Trends between faces are barely tested. No measured case had a halogen, a precursor or a large ligand, or was on Mo or a silicide.", "Against 9 binding energies of H, O and small molecules on Ru, Rh and Ir, derived from measurements, the mean absolute error was 0.33 eV (29% of the mean size) in rev-vdW-DF2, 0.49 (43%) in r²SCAN+rVV10, 0.33 (29%) in optB88-vdW and 0.29 (25%) in RPBE. In rev-vdW-DF2, all of them were too strong. RPBE's error is mostly that of NH₃ and two alkanes, which it binds too weakly or not at all. In rev-vdW-DF2, 7 differences between them of over 0.2 eV (0.61 on average) were 25% off, and 100% had the right sign. So rev-vdW-DF2 missed our pass mark (0.2 eV and 25%, with differences under 50% off and 85% right in sign). Trends between faces are barely tested. No measured case had a halogen, a precursor or a large ligand, or was on Mo or a compound."], "this_network": {"fragments": 57, "steps": {"with a saddle": 72, "with an estimated top": 13, "dropped, since a fragment of theirs falls apart by itself": 4}, "layers": 11}, "how_steps_are_given": "Each functional's list is the reaction energy and the barrier (electronic, in eV), and log10 of the rate constant per second at 200, 300 and 400 °C. All are for the bare face, and count from reactants that lie apart, so crowding changes them. A rate is the constant times each reactant's coverage, and a landing's is for one site at its dose's pressure. The bonds and the prefactor are rev-vdW-DF2's, and the prefactor goes with the electronic barrier at 300 °C. The lists of fastest steps rank only scissions, chosen transfers and desorption, and not additions or most other reverse steps, which may be faster.", "cycle": {"simulation": "rev-vdW-DF2's at 400 °C", "outcome": "no growth of W, with solid C favoured", "route": "A closed route for one unit of film, which doesn't run at any useful rate. It's pieced together from the commonest steps in any of that simulation's cycles, with a preference for taking up a co-reactant and for ordinary by-products.", "net": {"reaction": "WCl5(g) + 5 SiH(CH3)3(g) → W(s) + 5 SiCl(CH3)3(g) + 5/2 H2(g)", "electronic energy, and free energy at 200, 300 and 400 °C with each gas at 1 bar, in eV": {"rev-vdW-DF2": [-4.44, -5.09, -5.21, -5.34], "r²SCAN+rVV10": [-4.62, -5.27, -5.39, -5.52], "optB88-vdW": [-4.21, -4.87, -4.98, -5.11], "RPBE": [-3.94, -4.59, -4.71, -4.84]}, "agreement": "The functionals agree on the sign at 300 °C, where they differ by up to 0.68 eV, or 13% of its mean size.", "by_other_methods": {"about": "Enthalpy at 298 K, partly from measurement. The gases and the solid's free atoms are in each method, in Gaussians, with rev-vdW-DF2's vibrations. The atoms condense by their elements' measured enthalpies of sublimation (CRC Handbook, 2000), and a compound forms from its elements in rev-vdW-DF2. It has no spin–orbit coupling, whose lowering of a heavy atom would put deposition further downhill. No rate or simulation uses it. Against the tabulated enthalpies of 12 reductions of gaseous halides and oxides by H₂, the mean absolute error was 0.46 eV (20% of the mean size) in ωB97M-V, 0.55 (23%) in ωB97M(2) and 0.35 (15%) in CCSD(T). So ωB97M-V missed our pass mark (0.5 eV and 15%). On the 26 reactions by which the slabs' methods were checked, the mean absolute error was 0.72 eV (21% of the mean size) in ωB97M-V, 0.85 (25%) in ωB97M(2) and 0.32 (9.4%) in CCSD(T). On the 3 that burn ligands, the mean absolute error was 1.68 eV (2.7% of the mean size) in ωB97M-V, 1.68 (2.7%) in ωB97M(2) and 0.32 (2.1%) in CCSD(T) (on the 1 that gave a value). No scored case had Rh or Ir.", "enthalpy_at_25_°C_eV": {"CCSD(T)": -5.3, "ωB97M-V": -5.57, "ωB97M(2)": -4.94}}}, "doses": [{"dose": "WCl5", "sum": "WCl5(g) → W(s) + 5 Cl*", "steps": [{"step": "WCl5(g) → WCl5*", "rev-vdW-DF2": [-5.7, 0.0, 3.6, 3.6, 3.6], "r²SCAN+rVV10": [-6.14, 0.0, 3.6, 3.6, 3.6], "optB88-vdW": [-5.54, 0.0, 3.6, 3.6, 3.6], "RPBE": [-3.6, 0.0, 3.6, 3.6, 3.6]}, {"step": "WCl5* → WCl4* + Cl*, with no saddle by assumption", "note": "Many starts of WCl5* fell apart as they relaxed on the learned potential PET-MAD, so the simulation lets it split and rejoin with no saddle, beside any path that has one. DFT didn't test that.", "reaction_energy_eV": {"rev-vdW-DF2": -0.87, "r²SCAN+rVV10": -0.96, "optB88-vdW": -0.84, "RPBE": -0.74}}, {"step": "WCl4* → WCl3* + Cl*", "note": "In DFT further bonds parted beyond its top.", "rev-vdW-DF2": [-0.52, 0.02, 12.6, 12.6, 12.6], "r²SCAN+rVV10": [-0.58, 0.0, 12.8, 12.8, 12.8], "optB88-vdW": [-0.53, 0.03, 12.5, 12.5, 12.6], "RPBE": [-0.84, 0.07, 12.1, 12.2, 12.3], "bonds_at_the_saddle": "W–Cl 2.79 Å", "log10_prefactor": 12.8}, {"step": "WCl3* → WCl2* + Cl*", "rev-vdW-DF2": [-0.89, 0.41, 8.5, 9.3, 9.8], "r²SCAN+rVV10": [-1.0, 0.43, 8.3, 9.1, 9.6], "optB88-vdW": [-0.84, 0.41, 8.5, 9.3, 9.8], "RPBE": [-0.68, 0.56, 6.9, 7.9, 8.6], "bonds_at_the_saddle": "W–Cl 2.46 Å", "log10_prefactor": 12.8}, {"step": "WCl2* → WCl* + Cl*", "rev-vdW-DF2": [0.08, 0.74, 5.3, 6.7, 7.7], "r²SCAN+rVV10": [-0.05, 0.8, 4.7, 6.2, 7.3], "optB88-vdW": [0.09, 0.75, 5.3, 6.7, 7.7], "RPBE": [-0.1, 0.79, 4.8, 6.3, 7.3], "bonds_at_the_saddle": "W–Cl 3.09 Å", "log10_prefactor": 13.2}, {"step": "WCl* → W* + Cl*", "rev-vdW-DF2": [-0.03, 0.47, 7.5, 8.4, 9.0], "r²SCAN+rVV10": [-0.03, 0.55, 6.6, 7.6, 8.3], "optB88-vdW": [0.03, 0.49, 7.3, 8.2, 8.8], "RPBE": [0.32, 0.77, 4.3, 5.7, 6.7], "bonds_at_the_saddle": "W–Cl 2.92 Å", "log10_prefactor": 12.5}, {"step": "W* → W(s)", "reaction_energy_eV": {"rev-vdW-DF2": -1.3, "r²SCAN+rVV10": -1.36, "optB88-vdW": -1.22, "RPBE": -1.2}}]}, {"dose": "SiH(CH3)3", "sum": "5 SiH(CH3)3(g) + 5 Cl* → 5 SiCl(CH3)3(g) + 5/2 H2(g)", "steps": [{"step": "SiH(CH3)3(g) → Si(CH3)3* + H*", "times": "5", "note": "No minimum was found for SiH(CH3)3*, whose pieces stand for it.", "rev-vdW-DF2": [-1.95, 0.0, 5.0, 4.9, 4.9], "r²SCAN+rVV10": [-2.4, 0.0, 5.0, 4.9, 4.9], "optB88-vdW": [-1.78, 0.0, 5.0, 4.9, 4.9], "RPBE": [-0.77, 0.0, 5.0, 4.9, 4.9]}, {"step": "Si(CH3)3* + Cl* → SiCl(CH3)3*", "times": "5", "rev-vdW-DF2": [1.52, 1.96, -7.0, -3.3, -0.7], "r²SCAN+rVV10": [1.81, 2.26, -10.2, -5.9, -2.9], "optB88-vdW": [1.29, 1.8, -5.4, -1.9, 0.5], "RPBE": [0.94, 1.65, -3.7, -0.6, 1.7], "bonds_at_the_saddle": "Si–Cl 2.46 Å", "log10_prefactor": 14.0}, {"step": "SiCl(CH3)3* → SiCl(CH3)3(g)", "times": "5", "rev-vdW-DF2": [0.67, 0.67, 9.3, 10.4, 11.1], "r²SCAN+rVV10": [0.79, 0.79, 8.0, 9.3, 10.2], "optB88-vdW": [0.74, 0.74, 8.6, 9.8, 10.6], "RPBE": [-0.22, 0.0, 13.0, 13.1, 13.1], "log10_prefactor": 16.3}, {"step": "2 H* → H2*", "times": "5/2", "rev-vdW-DF2": [1.03, 1.07, 2.5, 4.6, 6.0], "r²SCAN+rVV10": [1.21, 1.23, 0.6, 3.0, 4.8], "optB88-vdW": [1.0, 1.05, 2.8, 4.7, 6.1], "RPBE": [1.01, 1.06, 2.7, 4.7, 6.1], "bonds_at_the_saddle": "H–H 1.05 Å", "log10_prefactor": 14.0}, {"step": "H2* → H2(g)", "times": "5/2", "rev-vdW-DF2": [0.43, 0.43, 10.3, 11.0, 11.5], "r²SCAN+rVV10": [0.58, 0.58, 8.8, 9.7, 10.4], "optB88-vdW": [0.37, 0.37, 11.0, 11.5, 11.9], "RPBE": [0.25, 0.25, 12.2, 12.6, 12.8], "log10_prefactor": 14.8}]}]}, "competing_reactions": {"fastest_steps_of_each_reactant_and_ligand": {"WCl5*": [{"step": "WCl5* → WCl4* + Cl*, with no saddle by assumption", "values": "as above"}, {"step": "WCl5* → WCl4* + Cl*", "rev-vdW-DF2": [-0.87, 0.1, 11.7, 11.9, 12.0], "r²SCAN+rVV10": [-0.96, 0.07, 12.1, 12.2, 12.3], "optB88-vdW": [-0.84, 0.11, 11.6, 11.8, 12.0], "RPBE": [-0.74, 0.13, 11.4, 11.6, 11.8], "bonds_at_the_saddle": "W–Cl 2.78 Å", "log10_prefactor": 12.8}, {"step": "WCl5* + Si* → WCl4* + SiCl*", "note": "Its top isn't a converged saddle, but is held where a learned potential's was.", "rev-vdW-DF2": [-0.17, 4.9, 6.3, 7.3], "r²SCAN+rVV10": [-0.19, 0.89, 3.5, 5.2, 6.3], "optB88-vdW": [-0.19, 4.9, 6.3, 7.3], "RPBE": [-0.41, 0.88, 3.6, 5.2, 6.4], "log10_prefactor": 13.0}, {"step": "WCl5* → WCl5(g)", "rev-vdW-DF2": [5.7, 5.7, -41.7, -31.3, -24.0], "r²SCAN+rVV10": [6.14, 6.14, -46.4, -35.2, -27.3], "optB88-vdW": [5.54, 5.54, -40.0, -29.9, -22.8], "RPBE": [3.6, 3.6, -19.3, -12.8, -8.3], "log10_prefactor": 18.8}]}, "the_precursor_alone": {"about": "One dose and purge of the precursor on the clean face at 400 °C, in rev-vdW-DF2's simulation.", "gases_given_off_less_taken_up_per_nm2": {"WCl5(g)": -5.9, "WCl4(g)": 4.0, "Cl2(g)": 1.4}, "left_on_each_nm2": {"Cl*": 10}, "doubt": "For its gases to leave at 400 °C, the model's crowding has to weaken their binding: WCl4's by at least 2.8 eV and Cl2's by at least 3.4 eV. On a real face they may stay, or react in another way.", "one_of_its_routes": "WCl5(g) → WCl4(g) + Cl*", "steps": [{"step": "WCl5(g) → WCl5*", "values": "as above"}, {"step": "WCl5* → WCl4* + Cl*, with no saddle by assumption", "values": "as above"}, {"step": "WCl4* → WCl4(g)", "rev-vdW-DF2": [5.45, 5.45, -38.6, -28.6, -21.7], "r²SCAN+rVV10": [5.6, 5.6, -40.1, -29.9, -22.8], "optB88-vdW": [5.3, 5.3, -36.9, -27.3, -20.5], "RPBE": [3.36, 3.36, -16.3, -10.2, -6.0], "log10_prefactor": 19.3}]}, "by_thermodynamics": {"about": "Each reactant's most favourable overall reaction by itself or with the film, whatever its rate, among the calculated solids and this network's gases, by rev-vdW-DF2's free energy at 300 °C.", "WCl5": "none", "SiH(CH3)3": {"reaction": "7/2 W(s) + SiH(CH3)3(g) → 1/2 WSi2(s) + 3 WC(s) + 5 H2(g)", "electronic energy, and free energy at 200, 300 and 400 °C with each gas at 1 bar, in eV": {"rev-vdW-DF2": [0.3, -2.46, -2.84, -3.24], "r²SCAN+rVV10": [0.85, -1.9, -2.29, -2.68], "optB88-vdW": [0.62, -2.13, -2.52, -2.91], "RPBE": [1.67, -1.08, -1.46, -1.86]}, "agreement": "The functionals agree on the sign at 300 °C, where they differ by up to 1.38 eV, or 61% of its mean size."}}, "decomposition_in_the_gas": {"method": "Single points in Gaussian bases in our DFT code, on PBE0-D3(BJ) structures, for the single steps that a search with the learned potential OrbMol-v2 found likeliest. Saddles have transition-state theory's rates, and bonds that break without one a ceiling, from rejoining at every collision. The rates are for 10 Pa of the vapour in 100 Pa of N2, and are forward ones alone, so less is lost where the products rejoin. Surfaces, chains and routes of several steps aren't counted, and can be far faster. Against 5 measured rates of silanes' and aluminium alkyls' eliminations at high pressure, the rates were off by a mean factor of 18.1 in ωB97M-V, 19.8 in PBE0-D3(BJ) and 86.0 in r²SCAN-D4. As free-energy barriers, in ωB97M-V, 8 differences between them of over 0.2 eV (0.68 on average) were 29% off, and 100% had the right sign. So ωB97M-V missed our pass mark (tenfold, with differences under 50% off and 85% right in sign). No transition metal's rate was checked, nor the slowing at low pressure. These rates aren't in the simulation.", "WCl5": {"fastest_at_400_°C": "WCl5 → WCl4 + Cl", "log10 of a ceiling on the calculated channels' forward rate per second at 200, 300 and 400 °C": {"ωB97M-V": [-11.3, -6.5, -3.4], "PBE0-D3(BJ)": [-12.7, -7.7, -4.2], "r²SCAN-D4": [-14.1, -8.8, -5.2], "ωB97M(2)": [-12.9, -7.8, -4.4], "CCSD(T)": [-11.7, -6.9, -3.6]}}, "SiH(CH3)3": {"fastest_at_400_°C": "SiH(CH3)3 → Si(CH3)2 + CH4", "log10 of the calculated channels' forward rate per second at 200, 300 and 400 °C": {"ωB97M-V": [-21.5, -15.3, -10.8], "PBE0-D3(BJ)": [-20.0, -14.0, -9.5], "r²SCAN-D4": [-19.3, -13.0, -8.4], "ωB97M(2)": [-22.0, -15.7, -11.0], "CCSD(T)": [-21.1, -14.9, -10.3]}}}}, "simulated_growth": {"about": "Simulated every 25 °C. Growth is the metal's atoms a nm² in the last cycle, and counts from 0.15. It's unlimited, as in chemical vapour deposition, if it's over 30 or if a dose of the precursor by itself still deposits over a quarter as much after 200 to 1,900 s of it, on the shared steps, which lack any traps or routes that this cycle's add. That deposit may then still be changing, by tenfold or more. What one reactant deposits otherwise is named at about that share, and etching is a net loss of the metal. Such rates assume an endless supply of gas. Self-limited growth needn't be saturated, since the cycle may clear the residues that stop a reactant by itself. A window is where growth is self-limited, the metal's share of the deposit is within 9 at.% of the film's, the precursor doesn't go on depositing with its residues, and no foreign solid is named. One is named only if it's favoured at the end of every dose (in unlimited growth, of the precursor's), among the elements and the incomplete set of compounds, nearly all binary, that were calculated. The face also has to hold over one atom a nm² of each of its foreign elements, even if only in whole ligands, so a solid may be favoured within a window too. Of several, the one that gains most for each of its atoms is named, though another may be more stable. Where the cycles swing, and no solid passes that test in all of them, one that passes it in over half of them is named. All four functionals put every checked deposition from a halide, a carbonyl or RuO4 too far uphill, by about half of its enthalpy's mean size, so a lack of growth, or etching, may be false even where they agree.", "doubt": "WCl4 leaves as fast as its vapour pressure in the model allows at 125 °C in rev-vdW-DF2; 75 °C in r²SCAN+rVV10; 150 °C in optB88-vdW. That rate is an upper bound, and the pressure can be several powers of ten off, so any etching, onset or end of growth there is unsure.", "rev-vdW-DF2": {"outcomes": {"50 to 650 °C": "no growth of W, with solid C favoured"}, "°C": [100, 150, 200, 250, 300, 350, 400], "W in a cycle": [0.017, 0, 0, 0, 0, 0, 0], "W from the precursor alone": [0, 0, 0, 0, 0, 0, 0], "at_400_°C_where_the_cycles_give_no_growth": {"left_on_each_nm2": {"C2*": 7.0, "SiCH3*": 5.8, "Si*": 0.94, "SiCl*": 0.33}}}, "r²SCAN+rVV10": {"outcomes": {"50 to 650 °C": "no growth of W, with solid C favoured"}, "°C": [100, 150, 200, 250, 300, 350, 400], "W in a cycle": [0, 0, 0, 0, 0, 0, 0], "W from the precursor alone": [0, 0, 0, 0, 0, 0, 0], "at_400_°C_where_the_cycles_give_no_growth": {"left_on_each_nm2": {"C2*": 7.0, "SiCH3*": 5.2, "SiCl*": 1.5, "Si*": 0.26}}}, "optB88-vdW": {"outcomes": {"50 to 650 °C": "no growth of W, with solid C favoured"}, "°C": [100, 150, 200, 250, 300, 350, 400], "W in a cycle": [0.013, 0, 0, 0, 0, 0, 0], "W from the precursor alone": [0.0057, 0.015, 0, 0, 0, 0, 0], "where_the_layer_swings_from_cycle_to_cycle_so_that_the_last_ones'_mean_is_given": "175 °C", "at_400_°C_where_the_cycles_give_no_growth": {"left_on_each_nm2": {"C2*": 7.0, "SiCH3*": 6.0, "Si*": 0.95, "SiCl*": 0.12}}}, "RPBE": {"outcomes": {"50 to 75 °C": "no growth of W", "100 to 650 °C": "no growth of W, with solid C favoured"}, "°C": [100, 150, 200, 250, 300, 350, 400], "W in a cycle": [0, 0, 0, 0, 0, 0, 0], "W from the precursor alone": [0, 0, 0, 0, 0, -0.014, -0.4], "where_the_layer_swings_from_cycle_to_cycle_so_that_the_last_ones'_mean_is_given": "175 °C", "at_400_°C_where_the_cycles_give_no_growth": {"left_on_each_nm2": {"C2*": 7.0, "SiCH3*": 5.2, "SiCl*": 0.53, "Si*": 0.39}}}, "rev-vdW-DF2, if every adsorbate crowds every other": {"50 to 125 °C": "no growth of W", "150 to 175 °C": "no growth of W, with solid WCl4 favoured", "200 to 275 °C": "no growth of W, with solid WCl3 favoured", "300 to 575 °C": "no growth of W", "600 °C": "etching", "625 °C": "etching, with solid WC favoured", "650 °C": "no growth of W, with solid WC favoured"}, "rev-vdW-DF2, if a metal atom can join or leave the film with one halogen, as at a kink": {"50 to 650 °C": "no growth of W, with solid C favoured"}}, "one_simulated_cycle": {"about": "Cycle 100 of rev-vdW-DF2's simulation at 400 °C, on each nm². Only the largest amounts are given.", "doses": [{"dose": "WCl5", "gases_given_off_less_taken_up": {}, "left_after_its_purge": {"C2*": 7.0, "SiCH3*": 5.8, "Si*": 0.94, "SiCl*": 0.33}}, {"dose": "SiH(CH3)3", "gases_given_off_less_taken_up": {}, "left_after_its_purge": {"C2*": 7.0, "SiCH3*": 5.8, "Si*": 0.94, "SiCl*": 0.33}}]}, "simulated_window_up_to_400_°C": {"rev-vdW-DF2": "none", "r²SCAN+rVV10": "none", "optB88-vdW": "none", "RPBE": "none", "agreement": "No functional has one.", "rev-vdW-DF2, if every adsorbate crowds every other": "none", "rev-vdW-DF2, if a metal atom can join or leave the film with one halogen, as at a kink": "none"}}